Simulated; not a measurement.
{"material": "amorphous SiO₂/largely crystalline HfO₂ with an oxide layer of Li", "family": "dipole layers between amorphous silica and largely crystalline hafnia", "design": {"dopant": "Li", "codopant": null, "share": 50}, "added_cations_1e14_per_cm2": {"Li": 7.26}, "method": "Learned potentials made this structure. NEP89 quenched the two films, and PET-MAD relaxed them, and then, with every mass set to 25 u, melted the middle of the stack at 5000 K, held it at 3200 K for 4.5 ps, cooled it to 1400 K in 9 ps and then to 100 K, and relaxed it. r²SCAN at 500 eV (PAW, Γ point, dipole correction) then relaxed it for up to 12 steps, towards 0.12 eV/Å. Atoms tagged 0 stayed where the potentials put them, and those tagged 2 moved as one body. The undoped stacks' and crystalline oxides' values were calculated beforehand in the DFT code, with the same PAW files. A threshold shift is the vacuum step of a blank, which is the same stack with a layer of HfO₂, less this stack's.", "check_against_measurements": "This method missed its check: for six elements, differences between mean shifts were 0.32 V off, where 0.25 was allowed and predicting no change gives 0.44. That supports a large change's direction, and not its size. The other quantities are unchecked. No measured shift was compared for Li.", "limits": "There is no silicon channel, gate metal or fixed charge, and the layer was put at the interface by hand. The potentials have no explicit long-range electrostatics. PET-MAD's energies favour large dipoles more than r²SCAN's do, so it probably exaggerates differences between layers. The slab's free faces can set its gap. The melt's height is fixed by an assumed volume for each oxide, which the added thickness mostly repeats.", "note": "This is one small glass. Its step scatters from glass to glass by 0.6 to 1.2 V, depending on the layer, so only the mean of many is a prediction. A state's shares are as the DFT code divides it among the atoms, and another division would give other shares.", "zero_of_the_shifts": "The blank only adds HfO₂ to HfO₂, which should shift nothing, yet its vacuum step lies 0.26 ± 0.05 V from that of the stack with no layer, for an unknown cause. So the zero of these shifts is unsure by about that much, and those from the blank were mostly more negative than the measured ones.", "threshold_shift_of_all_cells_V": {"mean": -0.852, "standard_error": 0.079, "cells": 126, "mean_from_the_stack_with_no_layer": -0.586}, "r2SCAN": {"vacuum_step_hafnia_less_silica_eV": -0.361, "slab_gap_eV": 4.413, "highest_filled_state_shares": {"O": 0.96, "Si": 0.0, "Hf": 0.04, "Li": 0.0}, "lowest_empty_state_shares": {"O": 0.65, "Si": 0.24, "Hf": 0.03, "Li": 0.07}, "threshold_shift_V": -1.101, "largest_force_left_eV_per_angstrom": 0.061, "dopants": {"Li": {"effective_coordination_number": 2.94, "oxygen_bond_angstrom": 2.007, "share_of_its_oxygens_on_Si": 0.85, "share_of_its_oxygens_on_Hf": 0.4}}, "Si_O_Si_bridges": 42, "oxygens_on_one_Si": 12, "O_O_bonds": 0}, "structure_from_the_learned_potentials": {"cell_angstrom": [10.5, 10.5, 27.0], "elements": "O Si O O O O O O O O O O O Si Si Si O O Si Si O O O O Si Si O Si Si O Si O Si O O O O Si O Si Si O O O Si O O O O O Si O O O O O O O Si O Si O Si O O Si Si Si Si O O O Hf O O Hf Hf O O O O O O O O O O O O Hf O O O Hf O Hf O O O O O O Hf O Hf O O Hf Hf Hf O O Hf O O O Hf Hf O O O O Hf O Hf Hf O Hf O Hf O Hf O O Hf Hf O O O Hf O O O Hf O Li Li Li O Li O Li O Li Li Li", "tags": "011001110001000011001101111100011001001110000010100101100001111000110011111211222221112122211112112122211122112122221122112121221122211222111212111111111111", "positions_angstrom": [[9.02, 7.674, 5.887], [8.658, 8.828, 12.0], [7.561, 9.827, 12.593], [6.569, 7.898, 8.496], [5.704, 0.952, 7.538], [7.136, 7.256, 14.552], [8.728, 2.822, 12.558], [2.696, 1.63, 9.575], [7.184, 9.766, 5.949], [5.627, 4.313, 5.321], [6.888, 3.154, 7.205], [2.964, 4.246, 10.055], [9.786, 10.264, 5.846], [10.114, 6.482, 6.225], [3.222, 9.884, 6.167], [6.782, 3.162, 5.577], [10.11, 9.523, 12.322], [3.924, 7.882, 10.277], [4.653, 4.762, 6.586], [9.652, 3.538, 5.861], [5.643, 5.958, 10.156], [3.945, 8.688, 14.612], [3.261, 10.345, 7.719], [5.195, 2.561, 9.587], [7.374, 3.364, 13.159], [2.396, 7.814, 9.618], [1.94, 9.408, 9.587], [3.314, 10.133, 14.284], [9.175, 4.836, 8.483], [6.327, 1.685, 5.086], [5.993, 0.391, 6.014], [6.728, 10.194, 9.702], [4.616, 2.077, 13.097], [0.166, 2.249, 5.72], [3.303, 5.57, 6.162], [2.836, 0.54, 15.576], [5.41, 5.811, 7.552], [2.508, 6.942, 6.579], [4.494, 0.478, 13.441], [4.764, 6.792, 11.219], [7.653, 9.02, 9.182], [2.224, 7.022, 8.171], [3.272, 8.268, 6.086], [9.987, 6.098, 7.817], [8.67, 9.215, 6.377], [1.891, 0.118, 5.545], [8.628, 8.506, 10.377], [4.352, 3.371, 7.423], [9.184, 3.44, 16.377], [10.084, 5.055, 5.414], [0.534, 0.724, 6.249], [9.8, 4.61, 9.926], [1.067, 7.062, 5.867], [3.695, 2.416, 11.788], [5.837, 7.324, 12.323], [8.748, 9.251, 7.999], [8.274, 3.358, 5.005], [9.363, 3.619, 7.444], [5.638, 2.512, 8.011], [3.661, 5.862, 11.952], [0.511, 9.811, 13.67], [8.547, 7.215, 12.422], [2.3, 5.273, 11.206], [4.597, 10.316, 5.446], [0.81, 0.624, 7.878], [6.348, 6.304, 8.752], [3.661, 2.789, 10.226], [7.173, 6.628, 13.095], [2.168, 0.381, 8.768], [7.698, 5.417, 8.747], [0.31, 8.516, 14.587], [1.61, 6.692, 10.564], [0.177, 7.746, 16.405], [2.069, 9.988, 13.24], [8.839, 8.842, 16.368], [1.991, 0.774, 21.562], [2.093, 10.107, 17.85], [8.729, 0.993, 16.191], [3.74, 7.173, 21.994], [3.74, 9.98, 21.934], [7.238, 9.982, 21.942], [7.242, 1.923, 21.993], [3.74, 4.731, 21.94], [7.286, 8.841, 18.364], [7.284, 3.558, 18.277], [9.133, 6.363, 16.629], [8.98, 4.777, 19.986], [0.43, 0.802, 17.524], [8.989, 7.499, 20.178], [8.989, 0.777, 21.564], [5.489, 10.025, 19.981], [7.138, 3.169, 14.727], [3.685, 0.883, 18.007], [5.556, 10.289, 17.884], [0.193, 8.828, 18.282], [1.99, 6.025, 21.567], [7.123, 6.057, 18.062], [7.031, 5.004, 12.947], [8.979, 10.026, 19.98], [7.244, 0.887, 18.187], [7.238, 4.733, 21.948], [5.489, 4.777, 19.985], [5.491, 0.776, 21.566], [5.397, 3.619, 16.503], [5.334, 5.055, 17.873], [3.578, 6.113, 17.87], [3.74, 1.921, 21.992], [0.241, 3.362, 20.466], [0.029, 1.971, 15.977], [1.98, 4.698, 17.775], [1.988, 4.773, 19.984], [5.396, 6.276, 16.164], [3.742, 8.611, 20.463], [1.991, 2.246, 20.175], [5.49, 7.498, 20.181], [1.988, 10.022, 19.979], [3.965, 7.734, 16.519], [8.904, 4.802, 17.854], [0.238, 9.981, 21.932], [0.241, 7.173, 21.992], [5.678, 8.842, 16.477], [5.57, 1.109, 16.264], [0.241, 8.61, 20.462], [3.861, 8.854, 18.311], [7.24, 3.366, 20.469], [8.906, 10.188, 17.822], [7.242, 7.175, 21.995], [3.741, 3.362, 20.466], [0.211, 3.943, 18.414], [7.213, 2.329, 16.593], [0.242, 1.922, 21.991], [8.989, 6.027, 21.57], [5.492, 2.249, 20.18], [2.084, 8.606, 16.554], [7.288, 7.478, 16.606], [5.491, 6.026, 21.57], [8.99, 2.25, 20.178], [0.239, 4.731, 21.937], [1.242, 6.044, 16.573], [3.829, 2.262, 16.459], [3.683, 3.546, 18.278], [1.99, 7.496, 20.177], [1.866, 3.136, 16.278], [7.24, 8.616, 20.466], [6.124, 2.408, 12.537], [8.905, 0.986, 13.181], [10.031, 6.378, 10.59], [5.147, 9.945, 8.826], [1.348, 4.524, 12.21], [6.726, 0.523, 11.382], [0.068, 0.789, 14.282], [2.385, 3.839, 13.647], [4.022, 2.961, 14.31], [5.943, 8.993, 13.867], [5.648, 4.578, 14.936], [10.073, 3.758, 11.551]]}, "structure_after_r2SCAN": {"cell_angstrom": [10.5, 10.5, 27.0], "elements": "O Si O O O O O O O O O O O Si Si Si O O Si Si O O O O Si Si O Si Si O Si O Si O O O O Si O Si Si O O O Si O O O O O Si O O O O O O O Si O Si O Si O O Si Si Si Si O O O Hf O O Hf Hf O O O O O O O O O O O O Hf O O O Hf O Hf O O O O O O Hf O Hf O O Hf Hf Hf O O Hf O O O Hf Hf O O O O Hf O Hf Hf O Hf O Hf O Hf O O Hf Hf O O O Hf O O O Hf O Li Li Li O Li O Li O Li Li Li", "tags": "011001110001000011001101111100011001001110000010100101100001111000110011111211222221112122211112112122211122112122221122112121221122211222111212111111111111", "positions_angstrom": [[9.02, 7.674, 5.887], [8.747, 8.74, 11.945], [7.687, 9.732, 12.608], [6.569, 7.898, 8.496], [5.704, 0.952, 7.538], [7.24, 7.158, 14.434], [8.791, 2.696, 12.436], [2.696, 1.648, 9.541], [7.184, 9.766, 5.949], [5.627, 4.313, 5.321], [6.888, 3.154, 7.205], [2.975, 4.257, 10.053], [9.786, 10.264, 5.846], [10.114, 6.482, 6.225], [3.222, 9.884, 6.167], [6.782, 3.162, 5.577], [10.224, 9.406, 12.173], [3.939, 7.872, 10.27], [4.653, 4.762, 6.586], [9.652, 3.538, 5.861], [5.613, 5.912, 10.122], [4.067, 8.568, 14.44], [3.261, 10.345, 7.719], [5.2, 2.567, 9.58], [7.441, 3.27, 13.023], [2.401, 7.802, 9.628], [1.954, 9.403, 9.585], [3.427, 10.011, 14.115], [9.175, 4.836, 8.483], [6.327, 1.685, 5.086], [5.993, 0.391, 6.014], [6.735, 10.18, 9.72], [4.675, 2.009, 12.995], [0.166, 2.249, 5.72], [3.303, 5.57, 6.162], [2.943, 0.388, 15.42], [5.41, 5.811, 7.552], [2.508, 6.942, 6.579], [4.582, 0.401, 13.286], [4.784, 6.773, 11.199], [7.651, 9.009, 9.176], [2.224, 7.022, 8.171], [3.272, 8.268, 6.086], [9.987, 6.098, 7.817], [8.67, 9.215, 6.377], [1.891, 0.118, 5.545], [8.63, 8.452, 10.334], [4.352, 3.371, 7.423], [9.29, 3.297, 16.203], [10.084, 5.055, 5.414], [0.534, 0.724, 6.249], [9.806, 4.592, 9.92], [1.067, 7.062, 5.867], [3.699, 2.39, 11.749], [5.93, 7.274, 12.238], [8.748, 9.251, 7.999], [8.274, 3.358, 5.005], [9.363, 3.619, 7.444], [5.638, 2.512, 8.011], [3.688, 5.86, 11.96], [0.633, 9.698, 13.514], [8.65, 7.105, 12.32], [2.324, 5.265, 11.227], [4.597, 10.316, 5.446], [0.81, 0.624, 7.878], [6.348, 6.304, 8.752], [3.665, 2.796, 10.202], [7.254, 6.534, 12.98], [2.168, 0.381, 8.768], [7.698, 5.417, 8.747], [0.419, 8.405, 14.43], [1.628, 6.676, 10.581], [0.281, 7.592, 16.237], [2.186, 9.857, 13.066], [8.952, 8.695, 16.211], [2.096, 0.608, 21.398], [2.199, 9.932, 17.692], [8.842, 0.847, 16.025], [3.845, 7.007, 21.829], [3.845, 9.814, 21.77], [7.344, 9.816, 21.778], [7.347, 1.757, 21.828], [3.846, 4.565, 21.775], [7.39, 8.677, 18.2], [7.415, 3.386, 18.122], [9.227, 6.218, 16.491], [9.086, 4.611, 19.822], [0.542, 0.637, 17.36], [9.095, 7.332, 20.014], [9.095, 0.61, 21.4], [5.594, 9.859, 19.816], [7.213, 3.078, 14.591], [3.784, 0.713, 17.855], [5.659, 10.132, 17.722], [0.303, 8.658, 18.112], [2.096, 5.859, 21.402], [7.224, 5.882, 17.924], [7.114, 4.914, 12.803], [9.085, 9.86, 19.816], [7.352, 0.721, 18.016], [7.344, 4.567, 21.783], [5.595, 4.611, 19.821], [5.597, 0.61, 21.402], [5.51, 3.456, 16.39], [5.429, 4.904, 17.726], [3.666, 5.95, 17.674], [3.846, 1.755, 21.828], [0.346, 3.196, 20.302], [0.136, 1.831, 15.836], [2.071, 4.537, 17.607], [2.093, 4.607, 19.82], [5.52, 6.124, 16.018], [3.848, 8.445, 20.299], [2.096, 2.08, 20.01], [5.596, 7.332, 20.016], [2.093, 9.856, 19.815], [4.078, 7.585, 16.343], [9.013, 4.636, 17.695], [0.344, 9.814, 21.768], [0.347, 7.007, 21.828], [5.792, 8.704, 16.293], [5.671, 0.957, 16.105], [0.346, 8.444, 20.298], [3.978, 8.686, 18.134], [7.346, 3.2, 20.305], [9.024, 10.035, 17.656], [7.347, 7.008, 21.83], [3.846, 3.196, 20.302], [0.315, 3.748, 18.244], [7.319, 2.172, 16.442], [0.348, 1.756, 21.827], [9.094, 5.861, 21.405], [5.598, 2.082, 20.016], [2.192, 8.43, 16.392], [7.406, 7.319, 16.497], [5.597, 5.86, 21.406], [9.096, 2.084, 20.014], [0.345, 4.565, 21.773], [1.309, 5.866, 16.405], [3.937, 2.107, 16.327], [3.766, 3.383, 18.117], [2.096, 7.33, 20.012], [1.969, 3.0, 16.082], [7.345, 8.449, 20.302], [6.174, 2.337, 12.409], [8.981, 0.877, 13.116], [10.001, 6.291, 10.756], [5.136, 9.947, 8.883], [1.385, 4.493, 12.226], [6.749, 0.41, 11.451], [0.194, 0.674, 14.126], [2.364, 3.745, 13.734], [4.119, 2.871, 14.233], [6.109, 8.859, 13.976], [5.728, 4.43, 14.832], [10.159, 3.643, 11.485]]}, "run_times": ["melt and quench of 2 cells with the learned potential PET-MAD, 64 runs (156 atoms): 1,979 to 5,468 s each on 4 vCPUs (AMD EPYC, Intel Xeon).", "r²SCAN relaxation, 126 runs (156 atoms): 79 to 797 s each on 16 vCPUs (AMD EPYC, Intel Xeon).", "HSE06 single point, 4 runs (156 atoms): 360 to 636 s each on 16 vCPUs (AMD EPYC, Intel Xeon)."]}